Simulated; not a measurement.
{"formula": "Sc3RhO6", "space_group": "R-3", "property": "lattice thermal conductivity", "of": {"temperature_K": 600}, "method": {"name": "the phonons' Boltzmann equation with three-phonon, four-phonon and isotope scattering, and wave-like tunnelling between branches, on forces from r²SCAN", "program": "The DFT code, phono3py 4.13 and FourPhonon 1.3, with our own scripts for the force constants", "known_error": "In our test of r²SCAN near 300 K on 44 crystals that are bonded in three dimensions, it lay typically 13% above single crystals' measured values and 50% above polycrystals', and one in ten was off by a factor of 2."}, "notes": ["The crystal is taken as perfectly ordered, and any mixing of its elements on one kind of site, as in a solid solution, would usually lower the conductivity, and greatly if their masses differ widely.", "The conductivity is a mean over directions, for the perfect lattice as it is at 0 K, whether or not that survives to this temperature.", "The force constants were fitted to the forces in 70 randomly displaced supercells, with Born charges found by perturbation theory with r²SCAN.", "The strongest bonds set the cubic forces' share, which says little of a loosely held atom.", "The carriers' medians are weighted by the heat that each mode carries, and that of the free path needn't be the product of the other two. These medians follow whichever modes still carry the heat, so more scattering can raise them.", "Branches are counted from the lowest at each wavevector.", "The phonons' mesh has 375 wavevectors, and a listed mode's share of the heat is that of all its equivalent wavevectors together. The modes nearest Γ also stand for the longer waves that the mesh misses, so their shares, and those of the lowest frequencies, depend on the mesh.", "Tunnelling between branches is in the conductivity, and is left out of the shares of the heat and of the medians.", "An element's sites are numbered in the order in which the structure lists them.", "Wavevectors q are in the reciprocal axes of the conventional cell.", "The remaining notes are on the crystal's structure and ground state.", "In our tests on compounds of Rh, Ir, Pd, Pt or Au with oxygen or a halogen, the gap in r²SCAN was typically 30 to 50% narrower than HSE06's, which may itself be too wide."], "values": {"conductivity_W_per_m_K": 7.6, "conductivity_by_axis_W_per_m_K": {"a": 7.8, "b": 7.8, "c": 7.2}, "isotopically_pure_conductivity_W_per_m_K": 7.6, "conductivity_in_100_nm_grains_W_per_m_K": 5.5, "conductivity_by_axis_within_one_100_nm_grain_W_per_m_K": {"a": 5.7, "b": 5.7, "c": 5.0}, "frequency_below_which_heat_is_carried_in_100_nm_grains_cm-1": {"50%": 101, "90%": 258}, "percent_of_heat_by_the_lowest_three_branches_in_100_nm_grains": 68, "lattice_thermal_diffusivity_mm2_per_s": 2.3, "isochoric_heat_capacity_MJ_per_m3_K": 3.3, "heat_carriers": {"median_free_path_nm": 29, "median_speed_km_per_s": 3.8, "median_lifetime_ps": 6.9, "percent_of_heat_capacity_that_carries_half_the_heat": 0.77}, "frequency_below_which_heat_is_carried_cm-1": {"50%": 84, "90%": 210}, "percent_of_heat_by_frequency_cm-1": {"0 to 50": 24, "50 to 100": 39, "100 to 150": 19, "150 to 200": 7, "200 to 250": 3, "250 to 300": 3, "over 300": 4}, "percent_of_heat_by_branch": {"1": 28, "2": 25, "3": 24, "4": 4, "5": 3, "6": 2, "7 to 60": 14}, "modes_that_carry_the_most_heat": [{"branch": 1, "at": "q = (1/5, 0, 0)", "equivalent_wavevectors": 6, "frequency_cm-1": 34, "speed_km_per_s": 3.9, "lifetime_ps": 47, "percent_of_heat": 6.0}, {"branch": 3, "at": "q = (1/5, 0, 0)", "equivalent_wavevectors": 6, "frequency_cm-1": 68, "speed_km_per_s": 7.7, "lifetime_ps": 12, "percent_of_heat": 5.8}, {"branch": 3, "at": "q = (0, 1/5, 1/5)", "equivalent_wavevectors": 6, "frequency_cm-1": 85, "speed_km_per_s": 7.6, "lifetime_ps": 9.3, "percent_of_heat": 3.6}, {"branch": 2, "at": "q = (1/5, 0, 0)", "equivalent_wavevectors": 6, "frequency_cm-1": 36, "speed_km_per_s": 4.1, "lifetime_ps": 21, "percent_of_heat": 3.0}, {"branch": 3, "at": "q = (1/5, 0, 1/5)", "equivalent_wavevectors": 6, "frequency_cm-1": 84, "speed_km_per_s": 7.5, "lifetime_ps": 7.3, "percent_of_heat": 2.7}, {"branch": 2, "at": "q = (0, 0, 1/5)", "equivalent_wavevectors": 2, "frequency_cm-1": 26, "speed_km_per_s": 3.9, "lifetime_ps": 78, "percent_of_heat": 2.5}, {"branch": 1, "at": "q = (0, 0, 1/5)", "equivalent_wavevectors": 2, "frequency_cm-1": 26, "speed_km_per_s": 3.9, "lifetime_ps": 78, "percent_of_heat": 2.5}, {"branch": 2, "at": "q = (1/5, 0, 1/5)", "equivalent_wavevectors": 6, "frequency_cm-1": 45, "speed_km_per_s": 4.1, "lifetime_ps": 22, "percent_of_heat": 2.5}], "heat_capacity_weighted_anharmonic_linewidth_percent_of_frequency": 2.3, "cubic_forces_at_classical_thermal_displacements_percent_of_harmonic": 21, "four_phonon_percent_of_heat_carrying_phonons_scattering": 5, "tunnelling_percent_of_conductivity": 12}, "structure": {"cell": {"a": 8.832, "c": 10.318}, "sites": [["Sc", "18f", 0.0429, 0.2665, 0.2051], ["Rh", "3a", 0, 0, 0], ["Rh", "3b", 0, 0, 0.5], ["O", "18f", 0.0226, 0.2135, 0.4009], ["O", "18f", 0.0278, 0.1871, 0.8724]], "relaxed_in": "r²SCAN", "starting_structure": "a calculated one from the Alexandria database"}, "ground_state": {"method": "r²SCAN", "program": "dft", "energy_above_hull_meV_per_atom": 5, "magnetic_order": "none"}, "notes_on_the_results": {"notes": ["The conductivity would be 5% higher without four-phonon scattering, and unchanged in the relaxation-time approximation.", "Our own correction for the longest sound waves, which phono3py's mesh samples poorly, gives 13% of the conductivity.", "The grains' walls are taken to scatter every phonon. The conductivity in grains includes 0.88 W/(m K) of tunnelling, which was calculated again with the walls' scattering added to the modes' widths. The values by axis within one grain include tunnelling.", "Tunnelling isn't calculated again for the mean values without four-phonon scattering and with one isotope of each element, but is held at 0.88 W/(m K).", "By the fitted force constants, the lowest optical mode at Γ is 153 cm⁻¹, with 52% of its kinetic energy on Rh (27% on Rh2 and 25% on Rh1), 24% on Sc and 24% on O (13% on O2 and 11% on O1); and the lowest mode of the waves that double the cell, at q = (1/2, 0, 1/2), is 93 cm⁻¹, with 41% of its kinetic energy on Sc, 32% on Rh (32% on Rh2) and 26% on O (20% on O1). A mode can be low because its atoms are heavy, so these shares needn't show which atom is held most loosely.", "A separate calculation of its harmonic spectrum, by frozen waves, found no imaginary mode at its own wavevectors."]}, "run_times": {"this_property": ["Drawing of randomly displaced supercells: 2 s on 4 vCPUs (AMD EPYC).", "r²SCAN single point, 68 runs: from 8 s (60 atoms, 2×2×2 k-mesh) to 33 s (100 atoms, 2×2×2 k-mesh) on 16 vCPUs, summing to 16 min.", "r²SCAN single point, 6 runs (60 atoms, 4 k-points): 17 to 19 s each on 4 vCPUs (AMD EPYC), summing to 1.8 min.", "r²SCAN DFPT permittivity and Born charges with their ground state (20 atoms, 81 k-points, further k-points of its own for the field's response): 16 s on 16 vCPUs (AMD EPYC).", "phono3py and FourPhonon, phonon Boltzmann transport with three-phonon scattering and randomly sampled four-phonon processes, after a fit of force constants to given forces (20 atoms, 375 three-phonon q-points): 7.7 min on 16 vCPUs (Intel Xeon).", "Together these used 6.4 vCPU-hours."]}}